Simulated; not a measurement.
{"formula": "LaAg2Zn4", "space_group": "I4/mmm", "property": "orbital make-up of the electronic states", "method": {"name": "r²SCAN, with Löwdin's projections of the states", "program": "our DFT code", "known_error": "In our tests on 61 crystals, our DFT code and VASP agreed within 0.05 eV on a centre and 1 point on a share nine times in ten, but another choice of orbitals often changes a share by 10 to 60% of itself, and typically moves a centre by 0.1 eV, or by 0.3 for an early metal's d and 0.7 for a metal's p."}, "notes": ["Our DFT code projects the states on free atoms' orbitals, made orthogonal by Löwdin's method, and our own script averages over energy, so counts and shares are approximate.", "A shell's centre is the mean energy of the middle 80% of its filled states, over all its element's atoms, and its marks are the means around their 10% and 90% points. Its count includes its share of the bonds, so a formally empty shell has one too.", "In our tests against measurement (in arXiv:1505.05245 and arXiv:2007.11150), r²SCAN put the d states of Zn and Cd 1.6 to 3.2 eV too high.", "Energies are from the Fermi level, and states are counted down to −12 eV, or −17 for La 5d and Zn 3d. A shell may have gaps between its marks, so its centre is a mean and needn't be a level. Weight in a distant band can pull a mark far out, and the centre too.", "Densities of states are of both spins, and are converged to about 5%, except beside narrow peaks and in dips. Those at the Fermi level are averaged over about 0.1 eV, so beside a steep edge they take in its tail.", "The d shell of La is wide enough to take in part of the neighbours' states, so its weight in the filled states and at the Fermi level can be too high.", "The f shell of La is empty in the free atom, so its count is mixed in from other states, and its weight in the filled states and at the Fermi level depends much on the projection."], "caution": "Some of these results are doubtful; see the notes after them.", "values": {"filled_shells": {"La 5d": {"electrons_per_atom": 3.1, "centre_eV": -2.53, "lower_mark_eV": -6.6, "upper_mark_eV": -0.5}, "La 4f": {"electrons_per_atom": 0.2, "centre_eV": -1.51, "lower_mark_eV": -5.7, "upper_mark_eV": -0.2}, "Ag 4d": {"electrons_per_atom": 9.8, "centre_eV": -5.11, "lower_mark_eV": -6.3, "upper_mark_eV": -4.0}, "Zn 3d": {"electrons_per_atom": 10.0, "centre_eV": -7.69, "lower_mark_eV": -8.1, "upper_mark_eV": -7.2}}, "states_at_the_fermi_level_per_eV_per_atom": 0.3, "mean_states_per_eV_per_atom_in_ranges_from_the_fermi_level": {"−1.5 to 0 eV": 0.38, "−0.3 to 0 eV": 0.29, "0 to 0.3 eV": 0.27, "0 to 1.5 eV": 0.45}, "shares_at_the_fermi_level_percent": {"La 5d": 31, "La 4f": 6, "Ag 4d": 4, "Zn 3d": 1, "the rest": 59}, "states_at_the_fermi_level_per_eV_per_atom_of_its_element": {"La 5d": 0.65, "La 4f": 0.12, "Ag 4d": 0.041, "Zn 3d": 0.005}}, "structure": {"cell": {"a": 6.829, "c": 5.424}, "sites": [["La", "2a", 0, 0, 0], ["Ag", "4d", 0, 0.5, 0.25], ["Zn", "8h", 0.3129, 0.3129, 0]], "relaxed_in": "r²SCAN", "starting_structure": "a calculated one from the Alexandria database"}, "ground_state": {"method": "r²SCAN", "program": "our DFT code", "energy_above_hull_meV_per_atom": 34, "magnetic_order": "none"}, "notes_on_the_results": {"notes": ["Within 1.5 eV of the Fermi level the density of states, per eV and atom and averaged over about 0.1 eV, is highest (0.69) at +1.40 eV. Within 1.5 eV of the Fermi level it is lowest (0.26) at +0.15 eV.", "The rest of the states lies in shells that aren't named, such as most elements' outer s, or in no orbital, as between the atoms. At the Fermi level it is so large that the named shells are a poor description. Most metals' empty p shells aren't projected on, so their neighbours' counts and shares take in part of that weight."]}, "run_times": {"this_property": ["Our DFT code, r²SCAN single point with density of states (7 atoms, 9×9×9 k-mesh, 16×16×16 k-mesh for the density of states): 16 s on 16 vCPUs (AMD EPYC)."]}}